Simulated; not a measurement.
{"formula": "Sc2Mn4Ni3C3", "space_group": "C2/c", "property": "orbital make-up of the electronic states", "method": {"name": "r²SCAN, with Löwdin's projections of the states", "program": "our DFT code", "known_error": "In our tests on 61 crystals, our DFT code and VASP agreed within 0.05 eV on a centre and 1 point on a share nine times in ten, but another choice of orbitals often changes a share by 10 to 60% of itself, and typically moves a centre by 0.1 eV, or by 0.3 for an early metal's d and 0.7 for a metal's p."}, "notes": ["Our DFT code projects the states on free atoms' orbitals, made orthogonal by Löwdin's method, and our own script averages over energy, so counts and shares are approximate.", "A shell's centre is the mean energy of the middle 80% of its filled states, over all its element's atoms, and its marks are the means around their 10% and 90% points. Its count includes its share of the bonds, so a formally empty shell has one too.", "Energies are from the Fermi level, and states are counted down to −12 eV, or −17 for Sc 3d and C 2p. A shell may have gaps between its marks, so its centre is a mean and needn't be a level. Weight in a distant band can pull a mark far out, and the centre too.", "Densities of states are of both spins, and are converged to about 5%, except beside narrow peaks and in dips. Those at the Fermi level are averaged over about 0.1 eV, so beside a steep edge they take in its tail.", "The rest of the states lies in shells that aren't named, such as most elements' outer s, or in no orbital, as between the atoms. Most metals' empty p shells aren't projected on, so their neighbours' counts and shares take in part of that weight.", "The d shell of Sc is wide enough to take in part of the neighbours' states, so its weight in the filled states and at the Fermi level can be too high.", "The remaining notes are on the crystal's structure and ground state.", "r²SCAN can give a metal moments that are too large, or that the real one lacks, and can choose the wrong order."], "structure": {"cell": {"a": 8.778, "b": 5.07, "c": 12.587, "beta": 103.99}, "sites": [["Sc", "8f", 0.0394, 0.0823, 0.878], ["Mn", "8f", 0.1109, 0.4064, 0.082], ["Mn", "8f", 0.227, 0.4216, 0.4187], ["Ni", "4e", 0, 0.4247, 0.25], ["Ni", "8f", 0.257, 0.3447, 0.7482], ["C", "4c", 0.25, 0.25, 0], ["C", "8f", 0.0883, 0.2634, 0.5]], "relaxed_in": "r²SCAN", "starting_structure": "a calculated one from the Open Quantum Materials Database"}, "values": {"filled_shells": {"Sc 3d": {"electrons_per_atom": 1.9, "centre_eV": -2.76, "lower_mark_eV": -7.4, "upper_mark_eV": -0.5}, "Mn 3d": {"electrons_per_atom": 5.7, "centre_eV": -2.82, "lower_mark_eV": -5.4, "upper_mark_eV": -0.7}, "Ni 3d": {"electrons_per_atom": 8.8, "centre_eV": -2.0, "lower_mark_eV": -3.3, "upper_mark_eV": -0.7}, "C 2p": {"electrons_per_atom": 3.4, "centre_eV": -4.4, "lower_mark_eV": -6.2, "upper_mark_eV": -1.5}}, "states_at_the_fermi_level_per_eV_per_atom": 0.45, "mean_states_per_eV_per_atom_in_ranges_from_the_fermi_level": {"−1.5 to 0 eV": 0.95, "−0.3 to 0 eV": 0.66, "0 to 0.3 eV": 0.41, "0 to 1.5 eV": 0.62}, "shares_at_the_fermi_level_percent": {"Mn 3d": 41, "Ni 3d": 29, "Sc 3d": 10, "C 2p": 7, "the rest": 13}, "states_at_the_fermi_level_per_eV_per_atom_of_its_element": {"Sc 3d": 0.27, "Mn 3d": 0.55, "Ni 3d": 0.51, "C 2p": 0.13}}, "ground_state": {"method": "r²SCAN", "program": "our DFT code", "energy_above_hull_meV_per_atom": 110, "magnetic_order": "antiferromagnetic"}, "notes_on_the_results": {"notes": ["Within 1.5 eV of the Fermi level the density of states, per eV and atom and averaged over about 0.1 eV, is highest (1.49) at the lower end of that range. Within 1.5 eV of the Fermi level it is lowest (0.42) at +0.05 eV."]}, "run_times": {"this_property": ["Our DFT code, r²SCAN single point with density of states (24 atoms, 8×8×8 k-mesh, 15×15×15 k-mesh for the density of states, spin-polarised): 20 min on 16 vCPUs (AMD EPYC)."]}}